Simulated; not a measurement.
{"formula": "Fe3Sn2", "space_group": "R-3m", "property": "relaxed structure and ground state", "method": {"name": "LAK", "program": "VASP 6.6.1", "in_general": "The crystal is relaxed with density functional theory in VASP, a plane-wave PAW code, using LAK, a meta-GGA functional, with spin. DFT starts from a learned potential's guess (PET-MAD or PET-OMat) where that lies near the starting structure, and from the starting structure too where the guess goes far. A few collinear magnetic orders are tried wherever a moment survives, and the relaxation keeps the starting symmetry unless such an order lowers it. All this is at 0 K, for perfectly ordered crystals, without zero-point energy, spin–orbit coupling, a Hubbard U or long-range dispersion forces. VASP gives the energies, forces and stresses, and our own optimiser moves the atoms and the cell, with the stress corrected for the finite cutoff."}, "values": {"volume_Å3_per_atom": 17.94, "density_g_per_cm3": 7.5, "formation_energy_eV_per_atom": 0.215, "band_gap_eV": 0.0, "magnetic_order": "ferromagnetic", "net_spin_moment_μB_per_formula_unit": 8.13, "largest_atomic_spin_moment_μB": 2.97}, "structure": {"cell": {"a": 5.455, "c": 20.884}, "sites": [["Fe", "18h", 0.1601, 0.8399, 0.4461], ["Sn", "6c", 0, 0, 0.1057], ["Sn", "6c", 0, 0, 0.3309]], "relaxed_in": "LAK", "starting_structure": "a calculated one from the Materials Project", "before_relaxation": {"space_group": "R-3m", "cell": {"a": 5.327, "c": 20.003}, "sites": [["Fe", "18h", 0.1595, 0.8405, 0.4469], ["Sn", "6c", 0, 0, 0.1046], ["Sn", "6c", 0, 0, 0.3303]]}}, "notes_on_the_results": {"notes": ["Relaxed Fe₃Sn₂: space group R-3m, 10 atoms in the primitive cell, 17.94 Å³ per atom, 7.50 g/cm³", "Neighbours: Fe has 6 Fe (2 at 2.62, 2 at 2.71 and 2 at 2.84 Å) and 5 Sn at 2.73 to 2.90 Å. Sn1 has 9 Fe (6 at 2.73 and 3 at 2.90 Å). Sn2 has 6 Fe (3 at 2.83 and 3 at 2.84 Å) and 3 Sn at 3.15 Å.", "Formation energy: 0.215 eV per atom, from ferromagnetic bcc Fe (space group Im-3m) and grey Sn (space group Fd-3m).", "Magnetism: ferromagnetic, with a net moment of 8.13 μB per formula unit (μ₀M = 1.057 T). The moments within atomic spheres, whose radii are about 0.4 of each atom's shortest bond and so grow with it, are Fe 2.97, Sn1 −0.09, Sn2 −0.05 μB.", "This is the lowest state found from 11 collinear starts. On the structure relaxed from parallel spins, rougher runs with fewer k-points give the states these energies in meV per Fe, by the share of Fe–Fe pairs that are opposed: parallel, 0; none at 2.71 Å, none at 2.83 Å and 1/5 at 4.73 Å, +10.8; all at 2.71 Å, none at 2.83 Å and 1/5 at 4.73 Å, +99; all at 2.71 Å, none at 2.83 Å and none at 4.73 Å, +115. With each relaxed and with the full k-points, the best other state lies 10.1 meV per Fe higher. The list leaves out further states, from +126 up.", "Band gap (LAK): none, so it is a metal. The density of states at the Fermi level, averaged over about 0.1 eV, is 0.40 per eV per atom. Its spin polarisation is 26%, in favour of the minority spin."]}, "run_times": {"this_calculation": ["VASP, LAK single point, 5 runs (10 atoms, light settings): from 4.9 min (36 k-points, spin-polarised) to 22 min (196 k-points, spin-polarised) on 4 vCPUs (AMD EPYC), summing to 79 min.", "VASP, LAK single point, 11 runs (spin-polarised): from 12 min (10 atoms, 320 k-points) to 43 min (20 atoms, 169 k-points) on 16 vCPUs, summing to 4.7 h.", "The learned potential PET-OMat, finite-difference Hessian to precondition DFT's relaxation, 7 runs: from 8 s (10 atoms) to 15 s (20 atoms) on 4 vCPUs, summing to 73 s.", "VASP, LAK relaxation, 4 runs (10 atoms, spin-polarised): from 22 min (128 k-points, 5 steps) to 39 min (320 k-points, 6 steps) on 16 vCPUs, summing to 2.0 h.", "VASP, LAK relaxation, 3 runs (spin-polarised): from 63 min (10 atoms, 196 k-points, 10 steps) to 97 min (20 atoms, 169 k-points, 4 steps) on 32 vCPUs, summing to 3.9 h.", "VASP, LAK single point with band energies (10 atoms, 338 k-points, bands at 90 k-points, spin-polarised): 14 min on 16 vCPUs (AMD EPYC).", "Together these used 240 vCPU-hours."]}}